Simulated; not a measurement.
{"formula": "Ca2AlSi2", "space_group": "Immm", "property": "optical response and colour of a metal", "method": {"name": "r²SCAN", "program": "dft", "known_error": "In our tests on 21 metals, its reflectance near 633 nm missed the measured one by 4 percentage points in the median, but by 19 to 28 in copper, TiN and AuAl₂, and in an earlier test by 38 in VN."}, "notes": ["The spectrum is that of independent particles, without local fields or spin–orbit coupling. The free electrons' damping isn't calculated, but taken as 0.1 eV. The transitions between bands are smeared by 0.1 eV, and their lifetimes, which would smooth peaks and dips, are left out.", "The lowest plasmon is taken as the first energy at which ε₁ rises through zero with an ε₂ under 2, or under 5 if that zero is sharp. The strongest peak of energy loss can lie far higher. Over 8 eV ε₁ often grazes zero, so the plasmon can be many eV wide, and another zero could have counted. Its energy hasn't been tested against measurement."], "values": {"unscreened_plasma_energy_of_free_electrons_eV": 3.98, "least_unscreened_plasma_energy_over_polarisations_eV": 1.98, "polarisation_of_plasmon_and_onset": "along a", "lowest_plasmon_eV": 13.76, "interband_onset_eV": null, "reflectance_percent": {"450 nm": 47, "550 nm": 48, "633 nm": 48, "650 nm": 47}, "permittivity_at_633_nm": {"ε1": 0.67, "ε2": 15}, "interband_ε2": {"0.5 eV": 18, "0.75 eV": 8.6, "1 eV": 12, "1.25 eV": 17, "1.5 eV": 27, "2 eV": 14, "3 eV": 13, "5 eV": 6.5}, "colour_CIELAB": {"L*": 75, "a*": 0, "b*": 1, "C*": 1}, "sunlight_absorbed_by_an_opaque_piece_percent": 50, "daylight_through_a_10_nm_film_percent": 30, "width_of_hyperbolic_range_eV": 0.53, "absorption_of_a_small_sphere_in_water_um2_per_um3": {"400 to 700 nm": 13, "700 to 1350 nm": 6.0}, "mean_interband_ε2_from_800_to_2500_nm": 15}, "structure": {"cell": {"a": 4.117, "b": 5.706, "c": 9.23}, "sites": [["Ca", "4i", 0, 0, 0.2903], ["Al", "2b", 0, 0.5, 0.5], ["Si", "4g", 0, 0.2874, 0]], "relaxed_in": "r²SCAN", "starting_structure": "a calculated one from the Alexandria database"}, "ground_state": {"method": "r²SCAN", "program": "dft", "energy_above_hull_meV_per_atom": 74, "magnetic_order": "none"}, "notes_on_the_results": {"notes": ["A reflectance is a flat surface's at normal incidence, and the colour is that of its mirror reflection in daylight. They and ε are means over polarisations. The film is free-standing, and the sunlight is AM1.5G. The sphere is far smaller than the wavelength, and a value for a range is a mean over photon energy.", "The crystal is so anisotropic that the film is calculated from the whole tensor of ε, and not from its mean. The film's value is the daylight that passes through flat grains which are much wider than the wavelength, averaged over all their orientations, for unpolarised light that falls face on. A single crystal 10 nm thick would pass 26 to 38%, depending on its orientation. A film whose grains are far smaller than its thickness would pass 30%, by Bruggeman's effective medium. We haven't tested either model of the grains against a measured film, and grains of a size between them can give a value outside both.", "The free electrons' plasma energy is 3.98 eV (5.0 along a, 4.3 along b and 2.0 along c). The plasmon is given for light polarised along a, where the crystal conducts best. That polarisation's ε₁ first rises through zero at 1.44 eV, but with an ε₂ of 7.8 that is too damped to count as a plasmon. The lowest zero that is sharp, or has little loss, is the plasmon at 13.76 eV.", "Up to 8 eV, the mean ε₂ of the transitions between bands has a local peak of 27 at 1.5 eV. For light polarised along a, the ε₂ of the transitions between bands is already over 1 at 0.3 eV, the lowest energy that is looked at, so no onset is given. A clear window, in which it stays under 1 just above the plasmon, is looked for only where the plasmon lies under 5 eV.", "At 633 nm, by axis, ε is 4.2 + 13i along a, −14 + 26i along b and 12 + 4.9i along c. Depending on the polarisation, it reflects 42% along a, 69% along b and 33% along c, a contrast of 37 points by the unrounded values.", "Between 0.5 and 5 eV, a small sphere of it in water absorbs with its most prominent peak at 1.35 eV, where its cross-section for each volume is 9.0 μm² per μm³ and ε is −3.2 + 6.9i for the polarisation that absorbs most. By 5 eV that cross-section has risen further, to 89. The sphere's plasmon needs ε₁ near −3.5 and a small ε₂.", "From 0.71 eV to 1.24 eV the crystal is hyperbolic: ε₁ is negative for one polarisation and positive for another, and in both larger in size than ε₂. The loss matters least at 0.98 eV, where ε is −19 + 11i along a, 19 + 22i along b and 8.9 + 5.3i along c. Its lower end is set by the positive ε₁, and just beyond it ε is 5.6 + 5.6i along c. Its upper end is set by the negative ε₁, and just beyond it ε is −7.7 + 7.7i along a.", "The remaining notes are on the crystal's structure and ground state.", "Another structure of this formula, one from Alexandria in space group P4/mbm, lies 19 meV per atom below the crystal."]}, "run_times": {"this_property": ["r²SCAN single point with independent-particle optics (5 atoms, 576 k-points, 288-point k-mesh for the optics, 59 bands, k·p interpolation between the k-points): 47 s on 4 vCPUs (Intel Xeon)."]}}